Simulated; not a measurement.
{"formula": "CsCdCl3", "space_group": "Pm-3m", "property": "band gap under pressure", "method": {"name": "r²SCAN+rVV10, from cells of slightly less and more volume with the shape and atoms relaxed, at 0 K", "program": "dft", "known_error": "In our tests of r²SCAN on nine mostly stiff crystals without moments, the gap's dE/d ln V was on average 1.0 eV from the measured one and its dE/dP 7 meV per GPa, though a soft crystal's error per GPa can be many times that."}, "notes": ["The remaining notes are on the crystal's structure and ground state.", "The gap of a halide in r²SCAN+rVV10 is typically 25 to 35% too narrow, by our tests."], "values": {"gap_slope_with_pressure_meV_per_GPa": 47.4, "gap_slope_with_log_volume_eV": -1.82, "least_direct_gap_slope_with_log_volume_eV": -4.61, "hydrostatic_bulk_modulus_GPa": 38.5}, "structure": {"cell": {"a": 5.218}, "sites": [["Cs", "1a", 0, 0, 0], ["Cd", "1b", 0.5, 0.5, 0.5], ["Cl", "3c", 0, 0.5, 0.5]], "relaxed_in": "r²SCAN+rVV10", "starting_structure": "a calculated one from the Materials Project"}, "ground_state": {"method": "r²SCAN+rVV10", "program": "dft", "energy_above_hull_meV_per_atom": 0, "band_gap_eV": 2.5, "magnetic_order": "none"}, "notes_on_the_results": {"notes": ["With 2% less and more volume (steps of 0.02 in ln V), and the shape and atoms relaxed, the pressure changes by +0.81 and −0.73 GPa, which is a bulk modulus of 38.5 GPa.", "The r²SCAN+rVV10 gap changes by +36 meV when squeezed and by −37 meV when stretched, so dE/d ln V is −1.82 eV and dE/dP is 47.4 meV per GPa.", "The least direct gap changes by +93 meV when squeezed and by −91 meV when stretched, so its dE/d ln V is −4.61 eV and its dE/dP is 119.7 meV per GPa."]}, "run_times": {"this_property": ["r²SCAN+rVV10 relaxation in a fixed cell, 3 runs (5 atoms, 256 k-points, 1 step): 6 to 9 s each on 4 vCPUs (AMD EPYC), summing to 24 s.", "r²SCAN+rVV10 single point with band energies, 3 runs (5 atoms, bands at 14 k-points): from 5 s (5×5×5 k-mesh) to 5 s (54 k-points) on 4 vCPUs (AMD EPYC), summing to 15 s.", "Together these used 2.6 vCPU-minutes."]}}